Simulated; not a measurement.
{"formula": "Pb6B10O21", "space_group": "P-1", "property": "point defect", "of": {"defect": "Eu on Pb's site", "site": ["Pb", "2i", 0.241, 0.2638, 0.064]}, "method": {"name": "r²SCAN supercell at one k-point, searched from several starting structures in PBEsol, corrected for its size, and set against HSE06's band edges", "program": "VASP 6.6.1, with our DFT code for the band edges and the permittivity, and pydefect 0.10.1 for the correction", "known_error": "Levels of a 4f shell weren't checked against measurement, but in r²SCAN Eu's lay 1.1 and 2.9 eV nearer the valence band, in two crystals, than an empirical model of spectra puts them; formation energies were 0.5 eV off for Schottky and Frenkel pairs, nearly all in halides, and a like calculation of neutral oxygen vacancies was 0.8 eV off."}, "notes": ["The band edges are HSE06's, by our DFT code, 4.4 eV apart. Aligned by the mean electrostatic potential, HSE06's valence-band top lies 0.52 eV below r²SCAN's, and its conduction-band bottom 0.23 eV above r²SCAN's, whose gap is 3.62 eV with the supercell's settings. These values leave out spin–orbit coupling, which narrows the ground state's gap by 0.22 eV. Unless it is said below, a deep level stays put while those edges move, so its depth changes by that edge's shift.", "Each charge's spin was set by Hund's rule. Only the nearest neighbours are listed, so longer bonds may be left out.", "The remaining notes are on the crystal's structure and ground state.", "The gap in r²SCAN is typically 20 to 30% too narrow, by our tests.", "With spin–orbit coupling a gap in r²SCAN is usually too narrow, so it needn't be nearer the real one than the gap without."], "caution": "Some of these results are doubtful; see the notes after them.", "structure": {"cell": {"a": 6.848, "b": 7.007, "c": 11.185, "alpha": 82.92, "beta": 78.3, "gamma": 61.16}, "sites": [["Pb", "2i", 0.0344, 0.7608, 0.5898], ["Pb", "2i", 0.241, 0.2638, 0.064], ["Pb", "2i", 0.3438, 0.1433, 0.6986], ["B", "2i", 0.1674, 0.5344, 0.2979], ["B", "2i", 0.2179, 0.869, 0.9451], ["B", "2i", 0.2768, 0.8255, 0.2415], ["B", "2i", 0.4444, 0.5672, 0.796], ["B", "2i", 0.4727, 0.3291, 0.4272], ["O", "1a", 0, 0, 0], ["O", "2i", 0.0312, 0.4816, 0.7112], ["O", "2i", 0.1135, 0.7674, 0.2938], ["O", "2i", 0.2328, 0.0375, 0.2379], ["O", "2i", 0.2455, 0.4286, 0.4179], ["O", "2i", 0.2604, 0.6828, 0.8919], ["O", "2i", 0.3519, 0.4227, 0.2002], ["O", "2i", 0.3717, 0.6641, 0.6739], ["O", "2i", 0.3737, 0.9359, 0.9455], ["O", "2i", 0.4475, 0.7778, 0.471], ["O", "2i", 0.4989, 0.6697, 0.2001]], "relaxed_in": "r²SCAN", "starting_structure": "a measured one from the Crystallography Open Database"}, "values": {"stable_charges": null, "transition_levels": null, "formation_energy_with_fermi_level_at_valence_band_top_eV": null, "formation_energy_with_fermi_level_in_mid_gap_eV": null}, "ground_state": {"method": "r²SCAN", "program": "our DFT code", "energy_above_hull_meV_per_atom": 1, "magnetic_order": "none"}, "notes_on_the_results": {"notes": ["Charges from +1 to −1 were calculated, in a supercell of 111 atoms whose images lie 11.9 Å apart. There, at one mean-value k-point, away from Γ, VASP relaxed eleven defect structures with PBEsol, and then, with r²SCAN, the best at each charge that the defect held. A relaxation stops, often at its first step in the second functional, once it is predicted to gain under 4 meV more in the first or 8 meV in the second, and that gain is counted. One that runs out of steps may have up to 50 meV left. The size correction (after Kumagai and Oba) uses a static permittivity taken as 10.6 to 19.3 by axis. In our DFT code's perturbation theory with r²SCAN a polar vibration is too near zero in frequency to fix the permittivity, and that vibration is taken as real and very soft. Of two sites it is on the one that is lowest at a charge of +1, by 0.09 eV in PBEsol. Its other charges were started only there, and on another site its levels may differ.", "The defect's levels aren't settled, since at a charge of 0 and −1 a run didn't finish or didn't settle.", "The study goes on without counting those runs of the defect, so none of the numbers below is settled. As the Fermi level rises through the gap, the defect's charge goes from +1 to 0, then −1. (+1/0) lies 1.95 eV above the valence-band top and 2.41 eV below the conduction-band bottom. (0/−1) lies 3.95 eV above the valence-band top and 0.41 eV below the conduction-band bottom. A missing state could only deepen the donor level.", "At a charge of +1, with six unpaired electrons and 97% of the atoms' spin on one Eu, it has 6 O at 2.24 to 2.73 Å, where Pb had 4 O at 2.30 to 2.47 Å, and lies 0.3 Å off the site. At a charge of 0, with seven unpaired electrons and 99% of the atoms' spin on one Eu, it has 5 O at 2.41 to 2.79 Å, where Pb had 4 O at 2.30 to 2.47 Å. At a charge of −1, with eight unpaired electrons and 92% of the atoms' spin on one Eu, it has 5 O at 2.43 to 2.88 Å, where Pb had 5 O at 2.30 to 3.00 Å.", "Formation energy, not settled: 0.87 eV with the Fermi level in mid-gap (−1.07 eV at the valence-band top and 0.46 eV at the conduction-band bottom), under the conditions of growth that favour the defect most, with chemical potentials, counted from the elements at 0 K, of −4.77 eV for Eu and 0.00 eV for Pb, in equilibrium with elemental Pb, solid Pb₂B₂O₅ from the Materials Project, solid PbB₄O₇ from the Materials Project and solid Eu₃B₈O₁₆ (structure by analogy). Where the energy is below zero, the defect would form until it had moved the Fermi level. These energies put the crystal 1 meV per atom above its competing phases of other formulas, which is within the functional's error, so it is taken as level with them, which narrows the chemical potentials' range or fixes them.", "At a charge of +1 the defect can capture an electron from the conduction-band bottom, which frees 2.41 eV. Its luminescence isn't settled, since its levels aren't, so these numbers are only for information. The atoms then move, by 4.0 amu^½ Å in mass-weighted distance, and give 0.68 eV to phonons, so the emission peaks at 1.74 eV. Of that relaxation, 0.31 eV is the correction for the cell's size, mostly for the ions' polarisation beyond it. The motion and its forces are only those within the cell. By the forces that set off that motion, the phonons' mean energy is 61 meV, and so the Huang–Rhys factor is 11. That makes the band 0.48 eV wide at half its height in the cold, and 0.53 eV at 300 K. The two states' parabolas cross 1.1 eV up, which is the classical barrier to capture without light. Any error in HSE06's gap passes into these energies.", "At a charge of 0 and −1 at least one starting structure didn't settle, or rearranged the whole cell, and is left out. It didn't settle on every site, so a lower one may have been missed. Where Eu has a partly filled d or f shell, its levels are less sure, since r²SCAN misplaces such a shell. Spin–orbit coupling is left out, though it is strong in the f shell of Eu."]}, "run_times": {"this_property": ["Our DFT code, r²SCAN single point (37 atoms, 24 k-points): 6 s on 16 vCPUs (AMD EPYC).", "Our DFT code, HSE06 single point with band energies (37 atoms, 18 k-points, bands at 3 k-points): 3.5 min on 16 vCPUs (AMD EPYC).", "Our DFT code, r²SCAN single point with band energies (37 atoms, 48 k-points, bands at 4 k-points): 16 s on 16 vCPUs (AMD EPYC).", "Our DFT code, r²SCAN DFPT Γ-point phonons, permittivity and Born charges with their ground state (37 atoms, 24 k-points, further k-points of its own for the field's response): 2.1 min on 16 vCPUs (Intel Xeon).", "pydefect, finite-size charge corrections, 9 runs: 2 to 3 s each on 4 vCPUs (AMD EPYC), summing to 26 s.", "Its runs, timed or not, include those on the perfect crystal, and any on an element, but not those behind its hull of competing phases."]}}